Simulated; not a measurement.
{"formula": "Ag2Au3Zn7", "space_group": "P2/m", "property": "electric field gradients and quadrupole couplings", "method": {"name": "r²SCAN", "program": "dft", "known_error": "These runs use's own PAW data, which differ from the ground state's."}, "notes": ["The gradients are for atoms at rest. Vzz is the tensor's principal value of largest size. A coupling is the size of eQVzz/h, for the isotope's tabulated quadrupole moment Q (Stone, IAEA, INDC(NDS)-0833, 2021). A site's number counts its element's sites in the structure's order.", "Spin–orbit coupling is left out, which can move the gradients at and beside Au. In our tests it moved some heavy elements' by next to nothing, and Bi's in Bi₂Se₃ by over half.", "At Ag, Zn1, Zn2, Zn3 and Zn4, a coarser mesh of k-points may change the gradient by up to a quarter, or by 0.04 × 10²¹ V/m² where it is small."], "caution": "Some of these results are doubtful; see the notes after them.", "values": {"sites": {"Ag": {"Vzz_1e21_V_per_m2": 2.71, "asymmetry": 0.95}, "Au1": {"Vzz_1e21_V_per_m2": -11.5, "asymmetry": 0.81, "Vzz_axis": "along b (towards a neighbouring Au)", "isotope": "197Au", "quadrupole_coupling_size_MHz": 152, "highest_NQR_line_MHz": 83.9}, "Au2": {"Vzz_1e21_V_per_m2": -20.4, "asymmetry": 0.65, "Vzz_axis": "along b (towards a neighbouring Au)", "isotope": "197Au", "quadrupole_coupling_size_MHz": 270, "highest_NQR_line_MHz": 144}, "Zn1": {"Vzz_1e21_V_per_m2": 9.41, "asymmetry": 0.43, "isotope": "67Zn", "quadrupole_coupling_size_MHz": 27.8, "highest_NQR_line_MHz": 8.06}, "Zn2": {"Vzz_1e21_V_per_m2": 2.1, "asymmetry": 0.28, "isotope": "67Zn", "quadrupole_coupling_size_MHz": 6.2, "highest_NQR_line_MHz": 1.83}, "Zn3": {"Vzz_1e21_V_per_m2": 6.47, "asymmetry": 0.27, "isotope": "67Zn", "quadrupole_coupling_size_MHz": 19.1, "highest_NQR_line_MHz": 5.64}, "Zn4": {"Vzz_1e21_V_per_m2": 1.29, "asymmetry": 0.63, "isotope": "67Zn", "quadrupole_coupling_size_MHz": 3.8, "highest_NQR_line_MHz": 1.07}}}, "structure": {"cell": {"a": 4.335, "b": 2.791, "c": 16.135, "beta": 97.32}, "sites": [["Ag", "2m", 0.1498, 0, 0.2914], ["Au", "1a", 0, 0, 0], ["Au", "2n", 0.3006, 0.5, 0.6057], ["Zn", "1e", 0.5, 0.5, 0], ["Zn", "2m", 0.2279, 0, 0.4534], ["Zn", "2m", 0.3995, 0, 0.8124], ["Zn", "2n", 0.0805, 0.5, 0.1459]], "relaxed_in": "r²SCAN", "starting_structure": "a calculated one from the Alexandria database"}, "ground_state": {"method": "r²SCAN", "program": "dft", "energy_above_hull_meV_per_atom": 90, "magnetic_order": "none"}, "notes_on_the_results": {"notes": ["By Löwdin's projections in the DFT code, Au1's d orbitals hold 9.76 electrons, and dxy + dx²−y² − (dxz + dyz)/2 − dz² is +0.03, with z along the axis of Vzz; Au2's d orbitals hold 9.78 electrons, and dxy + dx²−y² − (dxz + dyz)/2 − dz² is +0.02, with z along the axis of Vzz. These counts move charge from anions to cations, so they compare only between sites with like neighbours, and to about 0.03 electron. A positive imbalance makes Vzz more positive, but uneven p orbitals, which aren't counted, often outweigh it.", "The gradient at Au1 and Au2 is less sure than the known error says. Those of linear gold(I) were 11 to 38% too small, and those of square-planar gold(III) up to 1.9 mm/s off, most of all where the measured one is near zero.", "Where the asymmetry is near 1, Vzz's sign and axis say little."]}, "run_times": {"this_property": ["r²SCAN single point with electric field gradients (12 atoms, 990 k-points): 55 s on 16 vCPUs (Intel Xeon).", "r²SCAN single point with electric field gradients on a coarser k-mesh as a check (12 atoms, 450 k-points): 36 s on 4 vCPUs (Intel Xeon).", "r²SCAN single point (12 atoms, 450 k-points): 43 s on 16 vCPUs (Intel Xeon).", "Together these used 29 vCPU-minutes."]}}